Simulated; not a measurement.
{"formula": "GeVTe4", "space_group": "Cmc2_1", "property": "relaxed structure and formation energy", "method": {"name": "r²SCAN+rVV10", "program": "dft", "known_error": "On layered crystals in our tests, it missed measured formation enthalpies by 0.08 eV per atom and volumes by 1.9% on average. Its competing phases and elements may have used any of our builds. Put on one zero, their energies agreed within 0.13 meV per atom in nine of ten, but about one magnetic run in fifty ended in another state."}, "notes": ["A learned potential took the relaxation's first steps, and DFT finished it. No distortion of lower symmetry was looked for, except any that an order of spins or orbitals brings, so the crystal may be unstable against one.", "The values with spin–orbit coupling rest on a further run, with no atom moved and the spins started along c. All the others leave it out.", "The hull is built from a list of measured and predicted phases of these elements, in the same method. Most of those were relaxed by a learned potential and then loosely by DFT, which in a few left the potential's cell as it was.", "In our tests the cohesive energies of 22 transition metals missed by 0.4 eV per atom on average, and a compound carries its elements' errors in proportion.", "A label such as Te1 counts that element's sites, in the structure's order.", "The formation energy is relative to diamond Ge, bcc V and trigonal Te.", "Our list of phases has no other structure of this formula, so none was compared.", "Its gap is called direct or indirect in the zone of the magnetic cell, which is twice as large as the crystal's primitive cell and folds its bands.", "Without a U, the gap in r²SCAN+rVV10 of a compound with moments on an open d shell can be several times too narrow.", "r²SCAN+rVV10 can choose the wrong magnetic order, or give one to a crystal that really has none."], "values": {"formation_energy_eV_per_atom": -0.233, "energy_above_hull_meV_per_atom": 64, "cohesive_energy_eV_per_atom": 3.4, "band_gap_eV": 0.5, "gap_is_direct": true, "least_direct_gap_eV": 0.5, "density_g_per_cm3": 6.28, "volume_Å3_per_atom": 27.93, "magnetic_order": "antiferromagnetic", "kind_of_order_is_decided_in_this_method": true, "net_moment_μB_per_formula_unit": 0.0, "formation_energy_with_spin_orbit_eV_per_atom": -0.227, "band_gap_with_spin_orbit_eV": 0.4, "dimensions_of_bonding": 2, "is_polar": true, "nearest_neighbours_Å": {"Ge–V": 2.65, "Te–Te": 2.67, "Ge–Te": 2.68}, "neighbours": {"Ge": "1 V at 2.65 Å and 7 Te (3 at 2.68 to 2.69 and 4 at 3.23 to 3.38 Å)", "V": "1 Ge at 2.65 Å and 7 Te at 2.81 to 2.95 Å", "Te1": "1 Te at 2.67 Å and 2 V at 2.87 Å", "Te2": "1 Te at 2.67 Å, 2 V at 2.90 Å and 2 Ge at 3.23 Å", "Te3": "3 Ge (1 at 2.69 and 2 at 3.38 Å) and 2 V at 2.81 Å", "Te4": "2 Ge at 2.68 Å (95° apart) and 1 V at 2.95 Å"}, "shortest_distances_of_other_pairs_Å": {"Ge–Ge": 3.94, "V–V": 3.94}, "lowest_mixture_of_other_formulas": [{"formula": "VTe2", "space_group": "Pa-3", "share_of_atoms": 0.5, "formation_energy_eV_per_atom": -0.547, "structure_is_by_analogy": true}, {"formula": "GeTe", "space_group": "R-3m", "share_of_atoms": 0.333, "formation_energy_eV_per_atom": -0.069, "structure_is_from": "Alexandria"}, {"formula": "Te", "share_of_atoms": 0.167}], "energy_above_that_mixture_meV_per_atom": 64}, "structure": {"cell": {"a": 3.937, "b": 15.878, "c": 10.725}, "sites": [["Ge", "4a", 0, 0.2319, 0], ["V", "4a", 0, 0.3432, 0.1836], ["Te", "4a", 0, 0.0273, 0.7183], ["Te", "4a", 0, 0.1067, 0.4988], ["Te", "4a", 0, 0.2733, 0.7563], ["Te", "4a", 0, 0.3781, 0.4538]], "relaxed_in": "r²SCAN+rVV10", "before_relaxation": {"source": "a calculated one from the Open Quantum Materials Database", "space_group": "Cmc2_1", "cell": {"a": 3.949, "b": 16.212, "c": 10.762}, "sites": [["Ge", "4a", 0, 0.2334, 0], ["V", "4a", 0, 0.3443, 0.1814], ["Te", "4a", 0, 0.0301, 0.7192], ["Te", "4a", 0, 0.1078, 0.4973], ["Te", "4a", 0, 0.2692, 0.7508], ["Te", "4a", 0, 0.3765, 0.4508]]}}, "notes_on_the_results": {"notes": ["Through its 7 Te, Ge shares faces with 2 Ge and 1 V, edges with 4 V, and corners with 4 Ge. Through its 7 Te, V shares faces with 1 Ge and 2 V, and edges with 4 Ge.", "The strongest bonds, judged by their lengths, form layers, and the shortest contact between those is Te–Te at 3.69 Å."]}, "run_times": {"relaxation_and_ground_state": ["The learned potential PET-OMat, first guess at the structure, which DFT may not use (12 atoms): 9 s on 4 vCPUs (AMD EPYC).", "r²SCAN+rVV10 single point, 2 runs (12 atoms): 19 s (120 k-points, light settings) and 29 s (48 k-points, spin-polarised) on 4 vCPUs (AMD EPYC).", "r²SCAN+rVV10 single point, 11 runs (spin-polarised, light settings): from 16 s (12 atoms, 144 k-points) to 49 s (24 atoms, 90 k-points) on 16 vCPUs (AMD EPYC), summing to 4.4 min.", "r²SCAN+rVV10 relaxation, 4 runs (spin-polarised): from 47 s (12 atoms, 120 k-points, 9 steps) to 2.5 min (24 atoms, 160 k-points, 5 steps) on 16 vCPUs (AMD EPYC), summing to 5.1 min.", "r²SCAN+rVV10 single point with band energies, 3 runs (24 atoms, spin-polarised): from 27 s (20 k-points, bands at 14 k-points) to 2.9 min (160 k-points, bands at 62 k-points) on 16 vCPUs (AMD EPYC), summing to 4.7 min.", "r²SCAN+rVV10+SOC single point with band energies (24 atoms, 20 k-points, bands at 14 k-points): 76 s on 16 vCPUs (AMD EPYC).", "Together these used 4.2 vCPU-hours."]}}